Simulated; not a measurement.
{"formula": "Mn3PdO8", "space_group": "R-3m", "property": "band gap", "method": {"name": "HSE06, without phonons or spin–orbit coupling", "program": "dft", "known_error": "In our tests on 44 magnetic insulators of 3d metals, HSE06 missed the measured gap, mostly an edge of absorption, by 0.7 eV on average, and was usually too wide."}, "notes": ["The least direct gap is taken within one spin.", "HSE06's band edges were sought on its k-mesh, at points where the ground state's bands lie at or near their edges, and where its own levels pointed to a narrower gap. So a place that symmetry doesn't fix is usually taken from those bands, and is only rough.", "Excitations within a partly filled d shell can absorb light far below this gap.", "Coordinates of k are in the reciprocal axes of the conventional cell.", "The remaining notes are on the crystal's structure and ground state.", "r²SCAN+U+rVV10 can choose the wrong magnetic order, or give one to a crystal that really has none."], "caution": "The crystal's structure or ground state is in some doubt; see the notes after the results.", "values": {"band_gap_eV": 3.03, "gap_type": "between opposite spins", "valence_top_at": "near k = (0, 0.36, 1.05)", "conduction_bottom_at": "zone-boundary point k = (0, 0.5, 1)", "least_direct_gap_eV": 3.09, "least_direct_gap_at": "near k = (0, 0.41, 1.06)", "sizes_of_the_largest_moments_within_atomic_spheres_μB": {"Mn": 2.72}}, "structure": {"cell": {"a": 5.818, "c": 13.163}, "sites": [["Mn", "9d", 0.5, 0, 0.5], ["Pd", "3b", 0, 0, 0.5], ["O", "6c", 0, 0, 0.2384], ["O", "18h", 0.1604, 0.8396, 0.0937]], "relaxed_in": "r²SCAN+U+rVV10 (U = 1.7 eV on Mn)", "starting_structure": "a calculated one, made by putting other elements into a structure from the Materials Project or the Crystallography Open Database and relaxing it with the learned potential PET-OMat"}, "ground_state": {"method": "r²SCAN+U+rVV10", "program": "dft", "energy_above_hull_meV_per_atom": 81, "band_gap_eV": 1.8, "magnetic_order": "ferromagnetic", "kind_of_order_is_decided_in_this_method": false}, "notes_on_the_results": {"notes": ["The valence top is in the majority spin, and the conduction bottom in the other.", "At their nearest, the two edges' k-points lie 0.17 Å⁻¹ apart.", "The remaining notes are on the crystal's structure and ground state.", "The magnetic order is undecided, since the lowest states are too close to rank with confidence.", "The gap depends on the order: in r²SCAN+U+rVV10 and on the same k-points, another state, with opposed spins and no net moment, has a gap that is 0.13 eV wider."]}, "run_times": {"this_property": ["HSE06 single point with band energies (12 atoms, 4×4×4 k-mesh, bands at 4 k-points, spin-polarised): 35 s on 16 vCPUs (AMD EPYC)."]}}